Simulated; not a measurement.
{"formula": "Ag2ZnSiSe4", "space_group": "I-4", "property": "point defect", "of": {"defect": "Si vacancy"}, "method": {"name": "HSE06 supercell at one k-point, with the atoms held where r²SCAN left them after a search in PBEsol, and corrected for its size", "program": "VASP 6.6.1, with our DFT code for the band gap and the permittivities, and pydefect 0.10.1 for the correction", "known_error": "This sort of defect wasn't checked systematically, but donors' levels deeper than 0.1 eV were 0.3 eV from measured ones on average, and anion vacancies' 0.5 eV."}, "notes": ["Charges from +2 to −4 were calculated, in a supercell of 48 atoms whose images lie 10.9 Å apart. There, at one mean-value k-point, away from Γ, VASP relaxed 46 defect structures with PBEsol, and then, with r²SCAN, the best at each charge that the defect held. A relaxation stops, often at its first step in the second functional, once it is predicted to gain under 4 meV more in the first or 8 meV in the second, and that gain is counted. One that runs out of steps may have up to 50 meV left. The size correction (after Kumagai and Oba) uses a static permittivity of 9.5 to 10.0 by axis.", "The remaining notes are on the crystal's structure and ground state.", "r²SCAN puts Cu's and Ag's filled d levels too high, so such a compound's gap is typically 0.6 to 1.1 eV too narrow, and can close."], "caution": "Some of these results are doubtful; see the notes after them.", "values": {"host_band_gap_eV": 1.97, "stable_charges": null, "transition_levels": [{"charges": "+2/+1", "above_valence_band_eV": 0.67, "below_conduction_band_eV": 1.3}, {"charges": "+1/0", "above_valence_band_eV": 0.69, "below_conduction_band_eV": 1.28}, {"charges": "0/-2", "above_valence_band_eV": null, "below_conduction_band_eV": null}]}, "structure": {"cell": {"a": 5.981, "c": 10.79}, "sites": [["Ag", "2a", 0, 0, 0], ["Ag", "2c", 0, 0.5, 0.25], ["Zn", "2b", 0, 0, 0.5], ["Si", "2d", 0, 0.5, 0.75], ["Se", "8g", 0.2096, 0.2645, 0.6295]], "relaxed_in": "r²SCAN", "starting_structure": "a calculated one, made by putting other elements into a structure from the Materials Project or the Crystallography Open Database and relaxing it with the learned potential PET-OMat"}, "ground_state": {"method": "r²SCAN", "program": "our DFT code", "energy_above_hull_meV_per_atom": 6, "magnetic_order": "none"}, "notes_on_the_results": {"notes": ["VASP then ran HSE06 on eight of the defect's structures and on the perfect cell, with the atoms held. Those are the states that were stable in r²SCAN or might become so, and the hybrid hasn't tested any other charge. The valence-band top is the perfect cell's highest level, moved by r²SCAN's step from its k-point to the true top, and the gap of 2.0 eV is HSE06's by our DFT code.", "A hybrid can put a charge's structures and spins in another order than r²SCAN does, and tends to favour bonds between anions. So any other one that r²SCAN had relaxed was to be repeated too, if by r²SCAN's differences of energy it would come within 0.2 eV of being stable in HSE06, or within 0.8 eV where it has more such bonds than r²SCAN's choice. That added six runs, at a charge of +1, 0, −1 and −2. For the charge of −2, a state with one more such bond and no unpaired electron lies 0.35 eV below the first one that HSE06 ran, and takes its place. r²SCAN had put it 0.07 eV above its own choice.", "The level (+2/+1) lies 0.67 eV above the valence-band top and 1.30 eV below the conduction-band bottom. (+1/0) lies 0.69 eV above the valence-band top and 1.28 eV below the conduction-band bottom.", "At a charge of −2, its 4 nearest Se (at first 2.29 Å away) move by up to 0.4 Å inwards, and two Se have formed a bond of 2.44 Å. At a charge of 0, one Se atom nearby moves 1.8 Å towards the site, and then has 2 Se at 2.41 Å and 1 Ag at 2.71 Å. At a charge of +1, with one unpaired electron and 80% of the atoms' spin on four Se, one Se atom nearby moves 2.5 Å, into the empty site, and then has 3 Se at 2.45 to 2.56 Å. At a charge of +2, one Se atom nearby moves 2.3 Å, into the empty site, and then has 3 Se at 2.40 to 2.44 Å.", "At a charge of −1 and −2 at least one starting structure didn't settle, or rearranged the whole cell, and is left out. At a charge of −2 or above, the vacancy's holes can bond the anions around it in many ways. So further starting structures brought those anions together, or moved one towards the empty site. The most promising new structures, if any, were also relaxed in r²SCAN, and count where it finds them clearly lower. A still lower one isn't ruled out.", "At a charge of +1 and +2 it has in effect become Se on Si's site beside a vacancy of Se. No barrier to that change was calculated, so a plain vacancy may persist, with other levels. Only the nearest neighbours are listed, so longer bonds may be left out.", "The closed shell at a charge of −4 didn't come out stable, but may be, since in r²SCAN the size correction and the valence-band top's move to HSE06's come to over two thirds of its level's height.", "The charge +1 is stable by only 0.01 eV, which is within this method's error, so it may not be stable at all.", "Separate calculations, on this crystal or similar ones, suggest that, at a charge of −2, −3 or −4, the vacancy may have a lower structure than this search found, in which an atom of another element has left its own site for the empty one. So the values that this is estimated to change most aren't given, and others may be off by some tenths of an eV. The other values and notes are for the structures that were found, which may persist behind a barrier that wasn't calculated."]}, "run_times": {"this_property": ["Our DFT code, r²SCAN single point (8 atoms, 4×4×4 k-mesh): 10 s on 4 vCPUs (AMD EPYC).", "Our DFT code, HSE06 single point with band energies (8 atoms, 75 k-points, bands at 2 k-points): 57 s on 16 vCPUs (AMD EPYC).", "Our DFT code, r²SCAN single point with band energies (8 atoms, 5×5×5 k-mesh, bands at 4 k-points): 11 s on 4 vCPUs (AMD EPYC).", "Our DFT code, r²SCAN DFPT Γ-point phonons, permittivity and Born charges with their ground state (8 atoms, 128 k-points, further k-points of its own for the field's response): 70 s on 16 vCPUs (AMD EPYC).", "pydefect, finite-size charge corrections, 62 runs: 1 to 3 s each on 4 vCPUs, summing to 2.7 min.", "Its runs, timed or not, include those on the perfect crystal, and the semilocal search for the defect's structures."]}}